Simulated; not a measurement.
{"formula": "BaCaAu4", "space_group": "P6/mmm", "property": "Bader charges", "method": {"name": "r²SCAN, with Bader's analysis of the density", "program": "our DFT code", "known_error": "In our tests on over 100 crystals, our DFT code's and VASP's mean charges of an element differed by 0.01 e in the median, and by about 0.3 e at most, in perchlorates, where our DFT code's match a calculation with all the electrons."}, "notes": ["A Bader charge is not an oxidation state: in a salt it's usually smaller, and in an alloy it also counts how the atoms share the space.", "Our own script averages the atoms' charges, and gives any maximum of the density on a bond between two like atoms of a non-metal or metalloid to those atoms.", "Electrons between the atoms, as in an electride, count as an atom's unless the density has a maximum there.", "The values leave out spin–orbit coupling."], "structure": {"cell": {"a": 4.766, "c": 7.752}, "sites": [["Ba", "1a", 0, 0, 0], ["Ca", "1b", 0, 0, 0.5], ["Au", "4h", "1/3", "2/3", 0.2915]], "relaxed_in": "r²SCAN", "starting_structure": "a calculated one from the Alexandria database"}, "values": {"mean_charges_e": {"Ba": 1.39, "Ca": 1.46, "Au": -0.71}, "mean_basin_volumes_Å3": {"Ba": 27.4, "Ca": 13.4, "Au": 27.9}}, "ground_state": {"method": "r²SCAN", "program": "our DFT code", "energy_above_hull_meV_per_atom": 0, "magnetic_order": "none"}, "run_times": {"this_property": ["Our DFT code, r²SCAN single point with Bader charges (6 atoms, 847 k-points): 14 s on 4 vCPUs (AMD EPYC)."]}}